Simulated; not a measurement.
{"material": "amorphous Al₀.₇Ba₀.₃O₁.₃₅ on 4H-SiC", "family": "amorphous insulators on GaN and silicon carbide", "design": {"channel": "4H-SiC", "host": "Al", "guest": "Ba", "share": 0.3, "nitrogen": 0}, "what": "band alignment of amorphous Al₀.₇Ba₀.₃O₁.₃₅ on 4H-SiC(0001)", "method": "The line-up is the mean of 10 stacks in r²SCAN, and the insulator's edges are the median of 6 vibrating cells in dielectric-dependent PBE0. All were quenched with the learned potential PET-MAD. The channel's edges are HSE06's, with spin–orbit coupling. The code is our DFT code, but for the channel's lattice and spin–orbit shift and the permittivity, which are VASP's. The interfaces are abrupt, with no interlayer. A stack has a gap if r²SCAN gives it over 0.3 eV at its one k-point. The others are averaged in, and the barriers are unsound if they are the majority. VASP is version 6.6.1, in our patched build r9 for the channel, and our patched build r10 for the permittivity. Stacks and cells of the glass are tested by their structures, with limits of our own, and those that fail are left out of the means. A stack fails if no chain of bonds leads through its insulator, if it holds a molecule of N₂, or if it partly crystallised. A cell of the glass fails for either of the last two reasons, and also counts as partly crystallised if neighbouring cations' bond-order vectors q₆ overlap by over 0.5 on average. One with a bond between two anions is also run in r²SCAN on 2×2×2 k-points, and fails unless it has a gap of at least 0.5 eV there. Any that fail several tests are counted under only one. The method's own check against measurements was made without these tests. PET-MAD gives forces in two ways, as the gradient of its energy and by a quicker direct prediction, which needn't agree with it. The glass alone was quenched with the gradient. The stacks, and the glasses in the method's own check against measurements, were quenched with the direct forces. On average, the middles of the stacks' films are 86% as dense as the glass. The optical permittivity is from r²SCAN in VASP.", "check_against_measurements": {"summary": "Barriers for holes were compared with 18 photoemission values from three groups, mostly of simple oxides on GaN. A change of insulator within one group's values was 0.63 eV off, against 1.03 eV for predicting no change, but among the metal oxides alone it was hardly better than predicting no change. Barriers for electrons failed the same check (1.6 eV off, no better than no change), and oxynitrides, the interface's own dipole and the other properties are unchecked.", "properties": {"barrier for holes": {"bar": "missed, with an error in a change of 0.63 eV, where 0.5 was allowed and predicting no change gives 1.03", "least_change_taken_as_resolved": "0.65 eV"}}, "failed": {"barrier for electrons": "an error in a change of 1.63 eV, against a bar of 0.50 and 1.60 for predicting no change"}}, "known_limit": "Against 12 measured cases on GaN and SiC, ten of this method's conduction edges were within about 0.8 eV, as often high as low. MgO's was about 3 eV too low, and that of an oxide of Al and Ti 1.5 eV too high. So a change in the barrier for electrons between insulators was no better than predicting none.", "caveats": ["By our own rule, a cell is partly crystallised if its cations' strongest Bragg peak is over half a perfect crystal's. Glassy ones have 0.15 to 0.4 of it, and some lie between.", "The hybrid's gaps of these glasses can miss those of real films by about 2 eV either way. Silica's is 9.9 eV against a measured 8.9 (Afanas'ev and Stesmans, 2000), and MgO's barriers on GaN are 2.3 eV for holes and 0.1 for electrons, against a measured 1.2 and 2.8 (Supardan and colleagues, 2019)."], "against_photoemission": "This very pair wasn't compared. In the check's Al₂O₃ on 4H-SiC, the insulator's conduction edge over the channel's valence edge is 0.82 eV below one group's measured value, and the barrier for holes is 0.71 eV above one group's measured value. This design may miss by another amount.", "percent_of_stacks_with_a_gap": 100.0, "channel_gap_ev": 3.137, "values": {"electron_barrier_ev": 1.136, "hole_barrier_ev": 2.208, "insulator_gap_ev": 6.482, "density_g_cm3": 3.769, "optical_permittivity": 2.792}, "standard_errors_of_sampling": {"electron_barrier_ev": 0.135, "hole_barrier_ev": 0.148, "insulator_gap_ev": 0.115, "density_g_cm3": 0.027, "optical_permittivity": 0.014}, "tests_of_the_structures": {"stacks": {"calculated": 10, "passed": 10}, "cells_of_the_glass": {"calculated": 6, "passed": 6}}, "definitions": "The barrier for holes is the channel's valence edge less the insulator's, and that for electrons is the insulator's conduction edge less the channel's. By our own rule, the glass's valence edge passes over one filled level for every 20 anions, which in oxides usually puts it 0.2 to 0.7 eV under the highest, and with nitrogen can put it further. Its conduction edge passes over up to as many empty levels that are spread over fewer than ten atoms.", "run_times": ["r²SCAN and HSE06 on the channel's crystal in our DFT code (8 atoms): 8 s on 16 vCPUs (Intel Xeon).", "melt and quench of the insulator on the channel with PET-MAD, 10 runs (281 atoms): 620 to 1,746 s each on 16 vCPUs (AMD EPYC, Intel Xeon).", "r²SCAN relaxation of the stack in our DFT code, 10 runs (377 atoms): 196 to 502 s each on 16 vCPUs (Intel Xeon).", "melt, quench and vibrations of the glass with PET-MAD, on its energy's gradient, 6 runs (113 atoms): 2,256 to 2,807 s each on 4 vCPUs (Intel Xeon).", "r²SCAN relaxation of the glass in our DFT code, 6 runs (113 atoms): 112 to 274 s each on 16 vCPUs (AMD EPYC, Intel Xeon).", "levels of the glass in our DFT code, once with HSE06 and twice with dielectric-dependent PBE0, 6 runs (113 atoms): 179 to 450 s each on 16 vCPUs (AMD EPYC, Intel Xeon)."]}